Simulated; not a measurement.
{"material": "amorphous SiO₂/largely crystalline HfO₂ with an oxide layer of 75% Dy and 25% Gd", "family": "dipole layers between amorphous silica and largely crystalline hafnia", "design": {"dopant": "Gd", "codopant": "Dy", "share": 75}, "added_cations_1e14_per_cm2": {"Dy": 5.44, "Gd": 1.81}, "method": "Learned potentials made this structure. NEP89 quenched the two films, and PET-MAD relaxed them, and then, with every mass set to 25 u, melted the middle of the stack at 5000 K, held it at 3200 K for 4.5 ps, cooled it to 1400 K in 9 ps and then to 100 K, and relaxed it. r²SCAN in VASP at 420 eV (PAW, Γ point, dipole correction) then relaxed it for up to 12 steps, towards 0.12 eV/Å. Atoms tagged 0 stayed where the potentials put them, and those tagged 2 moved as one body. A threshold shift is the vacuum step of a blank, which is the same stack with a layer of HfO₂, less this stack's. The learned potential is poor for open 4f shells, so it melted Y in place of Dy, and only the DFT relaxation tells the two apart. There Dy is trivalent, with its 4f electrons held in the core, so their levels are left out of the gap. The learned potential is poor for open 4f shells, so it melted Y in place of Gd, and only the DFT relaxation tells the two apart. There Gd is trivalent, with its 4f electrons held in the core, so their levels are left out of the gap. Our DFT code has no PAW file of Eu, Gd or Yb with 4f in the core, so VASP calculated these cells. The undoped ones are our DFT code's.", "check_against_measurements": "This method missed its check: for six elements, differences between mean shifts were 0.32 V off, where 0.25 was allowed and predicting no change gives 0.44. That supports a large change's direction, and not its size. The other quantities are unchecked. Measured with Dy alone, in other stacks: about −0.25 V from a 1 nm cap, of which an unknown share reached the interface (Van Elshocht et al., Journal of Vacuum Science and Technology B 27, 209, 2009). Measured with Gd alone, in other stacks: about −0.35 V from a cap of unknown dose, though +0.11 V without the gate's silicon overlayer (Caraveo-Frescas et al., Applied Physics Letters, 2012).", "limits": "There is no silicon channel, gate metal or fixed charge, and the layer was put at the interface by hand. The potentials have no explicit long-range electrostatics. PET-MAD's energies favour large dipoles more than r²SCAN's do, so it probably exaggerates differences between layers. The slab's free faces can set its gap. The melt's height is fixed by an assumed volume for each oxide, which the added thickness mostly repeats.", "note": "This is one small glass. Its step scatters from glass to glass by 0.6 to 1.2 V, depending on the layer, so only the mean of many is a prediction. A state's shares are of its weight inside VASP's PAW spheres, and another division would give other shares.", "caution": "Some of these results are doubtful; see the notes after them.", "zero_of_the_shifts": "The blank only adds HfO₂ to HfO₂, which should shift nothing, yet its vacuum step lies 0.26 ± 0.05 V from that of the stack with no layer, for an unknown cause. So the zero of these shifts is unsure by about that much, and those from the blank were mostly more negative than the measured ones.", "threshold_shift_of_all_cells_V": {"mean": -0.451, "standard_error": 0.075, "cells": 128, "mean_from_the_stack_with_no_layer": -0.186}, "r2SCAN": {"vacuum_step_hafnia_less_silica_eV": -1.6, "slab_gap_eV": 4.19, "highest_filled_state_shares": {"O": 0.9, "Si": 0.0, "Hf": 0.05, "Gd": 0.0, "Dy": 0.05}, "lowest_empty_state_shares": {"O": 0.15, "Si": 0.0, "Hf": 0.85, "Gd": 0.0, "Dy": 0.0}, "threshold_shift_V": -0.222, "largest_force_left_eV_per_angstrom": 1.975, "dopants": {"Dy": {"effective_coordination_number": 5.74, "oxygen_bond_angstrom": 2.286, "share_of_its_oxygens_on_Si": 0.53, "share_of_its_oxygens_on_Hf": 0.57}, "Gd": {"effective_coordination_number": 5.44, "oxygen_bond_angstrom": 2.274, "share_of_its_oxygens_on_Si": 0.3, "share_of_its_oxygens_on_Hf": 0.7}}, "Si_O_Si_bridges": 44, "oxygens_on_one_Si": 11, "O_O_bonds": 0}, "structure_from_the_learned_potentials": {"cell_angstrom": [10.5, 10.5, 29.0], "elements": "O O Si O O O O O O Si Si Si Si O O Si O Si O O O Si Si O O Si O O Si O O O O Si O Si Si O O Si O O O O O O O O Si O O O Si O O O O Si Si Si Si O Si Si O O O O O Si O O Hf O O Hf O Hf Hf O O O Hf Hf O O Hf O Hf O Hf O O O Hf O Hf O O O O O Hf O O O O O O O O O O O O O O O O Hf O O Hf Hf O O O Hf O O Hf Hf O O O Hf O O Hf Hf O Hf Hf Hf O Gd O Dy O O O O Dy O Dy O O Gd Dy O O Dy Dy O", "tags": "11001001010010001110111011101010100111100110100101100101011000010011101021212121212121112222221211111221222211121111211111121122221122221221212211111111111111111111", "positions_angstrom": [[9.84, 6.616, 10.788], [1.761, 9.219, 9.93], [0.344, 5.976, 6.332], [9.718, 9.804, 5.52], [1.933, 2.107, 10.245], [4.152, 6.838, 8.018], [7.251, 0.693, 5.404], [9.416, 2.822, 13.091], [0.529, 8.757, 7.639], [7.03, 9.014, 11.223], [0.458, 9.596, 9.011], [3.5, 6.407, 6.591], [6.534, 4.758, 12.258], [6.832, 5.11, 6.882], [0.654, 3.058, 8.063], [5.507, 4.121, 6.75], [6.875, 10.06, 9.952], [9.849, 9.492, 11.688], [8.04, 5.518, 9.287], [6.113, 8.684, 8.024], [0.823, 5.788, 12.932], [5.198, 3.685, 9.9], [8.259, 6.292, 10.663], [4.323, 5.068, 6.135], [3.174, 9.898, 11.924], [4.325, 9.118, 12.876], [5.411, 5.43, 13.171], [5.189, 3.599, 8.258], [0.641, 2.088, 9.369], [5.562, 2.706, 5.878], [3.87, 3.745, 10.831], [8.28, 10.356, 7.608], [6.032, 2.318, 10.227], [6.818, 10.139, 8.291], [4.544, 0.043, 5.488], [0.586, 6.888, 11.774], [2.484, 3.066, 14.964], [5.191, 1.086, 12.371], [9.74, 9.354, 10.057], [5.759, 1.071, 6.041], [3.595, 9.379, 7.639], [4.237, 8.419, 10.012], [6.044, 4.866, 10.683], [9.48, 6.137, 7.261], [0.371, 8.411, 12.373], [8.721, 3.647, 7.612], [3.735, 7.748, 5.629], [2.149, 1.515, 15.411], [0.486, 8.895, 6.005], [9.863, 2.392, 10.382], [5.853, 9.054, 12.339], [1.92, 6.02, 6.809], [4.563, 8.34, 8.443], [10.344, 0.476, 12.136], [1.916, 9.595, 5.56], [1.99, 6.932, 10.923], [0.292, 7.362, 5.435], [2.85, 8.46, 10.913], [6.415, 1.836, 11.723], [8.717, 0.44, 6.136], [3.476, 9.358, 6.01], [0.119, 4.393, 5.853], [10.071, 3.192, 6.847], [9.416, 1.818, 11.839], [9.642, 1.796, 6.135], [0.574, 0.648, 8.635], [4.162, 9.45, 14.455], [7.229, 7.53, 10.604], [6.648, 3.172, 12.705], [8.234, 5.179, 7.749], [8.015, 5.459, 12.08], [5.866, 0.78, 7.638], [6.737, 6.079, 22.069], [7.887, 8.892, 17.348], [4.988, 7.192, 21.778], [6.601, 1.991, 18.123], [6.736, 4.706, 23.541], [5.182, 4.578, 19.511], [1.49, 3.415, 23.169], [4.746, 2.83, 18.807], [3.239, 4.706, 23.54], [10.263, 0.546, 19.92], [8.489, 8.665, 23.165], [1.44, 9.878, 19.448], [1.491, 9.92, 21.582], [4.864, 8.416, 17.934], [1.302, 4.531, 19.408], [1.758, 2.818, 18.569], [3.237, 6.079, 22.066], [3.238, 9.956, 23.541], [10.238, 0.832, 22.065], [10.238, 4.708, 23.542], [3.239, 2.265, 23.596], [6.739, 7.515, 23.594], [5.0, 9.835, 19.444], [1.49, 4.67, 21.585], [8.454, 9.935, 19.329], [10.334, 5.886, 20.011], [8.349, 9.182, 12.169], [6.317, 7.207, 16.027], [7.078, 0.597, 15.003], [8.487, 4.67, 21.586], [8.489, 3.415, 23.168], [6.794, 8.678, 19.6], [10.238, 2.267, 23.593], [3.238, 7.515, 23.591], [4.988, 1.944, 21.778], [10.238, 7.518, 23.593], [2.331, 7.817, 16.634], [1.862, 5.593, 17.778], [7.554, 4.589, 14.66], [8.487, 9.92, 21.581], [6.62, 0.667, 19.907], [9.937, 3.699, 18.768], [5.223, 0.432, 17.62], [3.27, 0.497, 19.856], [8.488, 7.194, 21.777], [5.014, 5.782, 17.868], [3.344, 5.897, 14.701], [7.639, 2.472, 14.856], [2.876, 8.424, 19.588], [9.311, 2.709, 15.815], [1.736, 5.951, 15.8], [6.738, 0.829, 22.068], [10.305, 6.478, 15.647], [3.274, 5.578, 19.884], [10.238, 9.958, 23.534], [1.49, 8.665, 23.165], [4.988, 9.917, 21.584], [1.49, 1.947, 21.778], [8.592, 4.996, 19.421], [9.652, 7.98, 16.936], [4.989, 4.668, 21.583], [6.739, 2.265, 23.594], [6.739, 9.956, 23.54], [4.989, 8.663, 23.167], [6.7, 5.996, 19.912], [8.488, 1.946, 21.777], [3.238, 0.829, 22.069], [3.322, 7.068, 18.265], [1.488, 7.195, 21.776], [6.654, 7.258, 18.065], [10.237, 6.08, 22.069], [4.989, 3.414, 23.167], [6.418, 2.974, 16.405], [1.908, 9.766, 15.565], [3.636, 7.699, 12.39], [3.202, 1.764, 11.814], [10.388, 9.338, 15.786], [10.221, 8.752, 18.743], [7.902, 1.223, 11.74], [8.465, 6.319, 17.908], [3.265, 5.432, 12.5], [3.676, 3.481, 15.994], [9.672, 4.684, 14.24], [8.392, 0.995, 18.043], [1.18, 4.038, 15.295], [3.326, 1.815, 17.549], [10.353, 1.936, 17.531], [7.09, 3.599, 19.234], [1.685, 0.164, 17.617], [5.523, 5.188, 15.441], [6.024, 9.487, 15.817], [2.816, 3.252, 13.392]]}, "structure_after_r2SCAN": {"cell_angstrom": [10.5, 10.5, 29.0], "elements": "O O Si O O O O O O Si Si Si Si O O Si O Si O O O Si Si O O Si O O Si O O O O Si O Si Si O O Si O O O O O O O O Si O O O Si O O O O Si Si Si Si O Si Si O O O O O Si O O Hf O O Hf O Hf Hf O O O Hf Hf O O Hf O Hf O Hf O O O Hf O Hf O O O O O Hf O O O O O O O O O O O O O O O O Hf O O Hf Hf O O O Hf O O Hf Hf O O O Hf O O Hf Hf O Hf Hf Hf O Gd O Dy O O O O Dy O Dy O O Gd Dy O O Dy Dy O", "tags": "11001001010010001110111011101010100111100110100101100101011000010011101021212121212121112222221211111221222211121111211111121122221122221221212211111111111111111111", "positions_angstrom": [[9.916, 6.706, 10.767], [1.754, 9.254, 9.9], [0.344, 5.976, 6.332], [9.718, 9.804, 5.52], [1.663, 2.142, 10.448], [4.152, 6.838, 8.018], [7.251, 0.693, 5.404], [9.251, 2.943, 12.876], [0.529, 8.757, 7.639], [7.047, 9.011, 11.202], [0.458, 9.596, 9.011], [3.5, 6.407, 6.591], [6.696, 4.729, 12.366], [6.832, 5.11, 6.882], [0.654, 3.058, 8.063], [5.507, 4.121, 6.75], [6.869, 10.065, 9.942], [9.825, 9.582, 11.669], [8.089, 5.57, 9.266], [6.113, 8.684, 8.024], [0.925, 6.025, 12.962], [5.183, 3.749, 9.884], [8.341, 6.33, 10.631], [4.323, 5.068, 6.135], [3.199, 10.225, 11.694], [4.38, 9.597, 12.728], [5.441, 5.57, 12.907], [5.189, 3.599, 8.258], [0.55, 2.093, 9.349], [5.562, 2.706, 5.878], [3.782, 4.128, 10.592], [8.28, 10.356, 7.608], [5.445, 2.17, 10.4], [6.818, 10.139, 8.291], [4.544, 0.043, 5.488], [0.66, 7.048, 11.733], [2.532, 3.373, 14.683], [5.202, 0.882, 12.611], [9.726, 9.388, 10.045], [5.759, 1.071, 6.041], [3.595, 9.379, 7.639], [4.257, 8.484, 10.002], [6.306, 4.57, 10.697], [9.48, 6.137, 7.261], [0.421, 8.568, 12.329], [8.721, 3.647, 7.612], [3.735, 7.748, 5.629], [2.087, 1.844, 15.066], [0.486, 8.895, 6.005], [9.662, 2.382, 10.193], [5.864, 9.057, 12.29], [1.92, 6.02, 6.809], [4.563, 8.34, 8.443], [10.223, 0.593, 12.086], [1.916, 9.595, 5.56], [2.05, 7.052, 10.879], [0.292, 7.362, 5.435], [2.883, 8.647, 10.912], [6.261, 1.758, 11.777], [8.717, 0.44, 6.136], [3.476, 9.358, 6.01], [0.119, 4.393, 5.853], [10.071, 3.192, 6.847], [9.274, 1.883, 11.682], [9.642, 1.796, 6.135], [0.574, 0.648, 8.635], [4.142, 9.773, 14.34], [7.282, 7.537, 10.587], [6.467, 3.082, 12.741], [8.234, 5.179, 7.749], [8.145, 5.482, 12.009], [5.866, 0.78, 7.638], [6.797, 6.358, 21.615], [7.884, 9.17, 16.973], [5.048, 7.471, 21.324], [6.686, 2.274, 17.781], [6.796, 4.985, 23.087], [5.232, 4.852, 19.078], [1.55, 3.694, 22.715], [4.84, 3.066, 18.478], [3.299, 4.985, 23.086], [10.309, 0.819, 19.494], [8.548, 8.944, 22.711], [1.454, 10.126, 19.007], [1.551, 10.2, 21.128], [4.871, 8.669, 17.6], [1.359, 4.838, 18.952], [1.823, 3.11, 18.185], [3.297, 6.358, 21.612], [3.298, 10.235, 23.087], [10.298, 1.111, 21.611], [10.298, 4.988, 23.088], [3.298, 2.544, 23.142], [6.798, 7.794, 23.14], [5.111, 10.125, 19.023], [1.55, 4.949, 21.131], [8.521, 10.222, 18.889], [10.386, 6.179, 19.572], [8.349, 9.216, 12.169], [6.353, 7.449, 15.675], [7.272, 0.749, 14.7], [8.546, 4.949, 21.132], [8.548, 3.694, 22.715], [6.854, 8.968, 19.204], [10.298, 2.546, 23.139], [3.297, 7.794, 23.138], [5.048, 2.223, 21.324], [10.298, 7.797, 23.139], [2.258, 8.114, 16.189], [1.868, 5.881, 17.305], [7.466, 4.765, 14.142], [8.546, 10.199, 21.127], [6.709, 0.958, 19.496], [10.002, 4.01, 18.328], [5.37, 0.678, 17.241], [3.33, 0.694, 19.399], [8.548, 7.474, 21.323], [5.042, 6.04, 17.452], [3.411, 6.102, 14.473], [7.658, 2.62, 14.588], [2.705, 8.576, 19.104], [9.321, 3.193, 15.496], [1.682, 6.323, 15.321], [6.798, 1.108, 21.614], [10.192, 6.695, 15.318], [3.323, 5.859, 19.428], [10.297, 10.237, 23.081], [1.549, 8.944, 22.711], [5.048, 10.196, 21.13], [1.55, 2.226, 21.324], [8.658, 5.282, 18.988], [9.621, 8.27, 16.509], [5.049, 4.947, 21.129], [6.799, 2.544, 23.14], [6.799, 10.235, 23.086], [5.049, 8.942, 22.713], [6.738, 6.28, 19.489], [8.548, 2.225, 21.323], [3.298, 1.109, 21.615], [3.308, 7.327, 17.788], [1.548, 7.474, 21.322], [6.673, 7.527, 17.691], [10.297, 6.36, 21.615], [5.049, 3.693, 22.713], [6.463, 3.216, 16.062], [1.862, 10.096, 15.091], [3.542, 8.099, 12.385], [3.389, 2.106, 11.608], [10.309, 9.604, 15.335], [10.22, 9.052, 18.297], [7.765, 1.277, 11.553], [8.479, 6.611, 17.513], [3.376, 5.687, 12.266], [3.789, 3.681, 15.655], [9.711, 4.809, 14.079], [8.472, 1.291, 17.622], [1.25, 4.325, 15.091], [3.405, 2.021, 17.19], [10.432, 2.254, 17.105], [7.153, 3.916, 18.813], [1.675, 0.428, 17.198], [5.477, 5.393, 15.172], [6.078, 9.709, 15.477], [2.841, 3.569, 13.109]]}, "notes_on_the_results": {"known_limit": "Where our DFT code holds a lanthanide's 4f shell in the core, it uses pslibrary's PAW files with an added f projector. That projector was set by agreement with VASP, so a repeat in VASP isn't wholly independent. "}, "run_times": ["melt and quench of 2 cells with the learned potential PET-MAD, 64 runs (164 atoms): 3,601 to 6,739 s each on 4 vCPUs (AMD EPYC).", "r²SCAN relaxation in VASP, 128 runs (164 atoms): 1,107 to 6,938 s each on 16 vCPUs (AMD EPYC, Intel Xeon).", "HSE06 single point in VASP, 4 runs (164 atoms): 1,391 to 2,169 s each on 16 vCPUs (AMD EPYC, Intel Xeon)."]}